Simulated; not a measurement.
{"formula": "PbO", "space_group": "Pbcm", "property": "point defect", "of": {"defect": "Bi on Pb's site"}, "method": {"name": "HSE06 supercell at one k-point, with the atoms held where r²SCAN+rVV10 left them after a search in PBEsol, and corrected for its size", "program": "VASP 6.6.1, with our DFT code for the band gap and the permittivities, and pydefect 0.10.1 for the correction", "known_error": "Twenty donors' levels were 0.13 eV from measured ones on average, but the eight deeper than 0.1 eV were 0.3 off and the worst 1.2."}, "notes": ["Charges from +1 to −3 were calculated, in a supercell of 64 atoms whose images lie 11.1 Å apart. There, at one mean-value k-point, away from Γ, VASP relaxed 16 defect structures with PBEsol, and then, with r²SCAN+rVV10, the best at each charge that the defect held. A relaxation stops, often at its first step in the second functional, once it is predicted to gain under 4 meV more in the first or 8 meV in the second, and that gain is counted. One that runs out of steps may have up to 50 meV left. The size correction (after Kumagai and Oba) uses a static permittivity of 9 to over 200 by axis.", "Spin–orbit coupling is left out, and could move a level in the 6p shell of Bi by half an eV or more, though hardly one in its 6s shell.", "Only the nearest neighbours are listed, so longer bonds may be left out.", "A shallow level's depth isn't the hybrid's own, since the model takes its mass and permittivity from the study in r²SCAN. In such a compound of Pb, HSE06's gap may be too wide as well as too narrow, and the levels' depths err with it.", "The remaining notes are on the crystal's structure and ground state.", "The crystal's relaxation began in space group Pca2_1 with 8 atoms in the primitive cell, and ended within 0.03 Å of the higher symmetry of space group Pbcm.", "The gap in r²SCAN+rVV10 is typically 20 to 30% too narrow, by our tests.", "With spin–orbit coupling a gap in r²SCAN+rVV10 is usually too narrow, so it needn't be nearer the real one than the gap without."], "values": {"host_band_gap_eV": 2.96, "stable_charges": [1, 0], "further_charges_may_be_stable": true, "transition_levels": [{"charges": "+1/0", "above_valence_band_eV": 2.96, "below_conduction_band_eV": 0.0, "kind": "shallow donor"}]}, "structure": {"cell": {"a": 5.93, "b": 5.508, "c": 4.706}, "sites": [["Pb", "4d", 0.2298, 0.0109, 0.25], ["O", "4d", 0.1329, 0.407, 0.25]], "relaxed_in": "r²SCAN+rVV10", "starting_structure": "a calculated one from the Materials Project"}, "ground_state": {"method": "r²SCAN+rVV10", "program": "our DFT code", "energy_above_hull_meV_per_atom": 0, "magnetic_order": "none"}, "notes_on_the_results": {"notes": ["VASP then ran HSE06 on six of the defect's structures and on the perfect cell, with the atoms held. Those are the states that were stable in r²SCAN or might become so, and the hybrid hasn't tested any other charge. The valence-band top is the perfect cell's highest level, moved by r²SCAN's step from its k-point to the true top, and the gap of 3.0 eV is HSE06's by our DFT code. These values leave out spin–orbit coupling, which narrows the ground state's gap by 0.12 eV.", "As the Fermi level rises through the gap, the defect's charge goes from +1 to 0. (+1/0) is shallow: no deeper state of its electron was found, and a hydrogen-like model with a calculated band mass of 0.34 free-electron masses binds it by under 0.01 eV. No negative state was found to be stable in the gap (but no starting structure put a second electron into the first one's distortion).", "Counting from the valence-band top, the study from r²SCAN+rVV10's energies, in the same gap, has (+1/0) at 2.94 eV. That study's energy at a charge of 0 isn't plain r²SCAN's, whose self-interaction tends to spread a carrier. The trapped electron's energy is taken from its orbital, as calculated in the same structure without that carrier. Not all of that study's levels are settled.", "At a charge of +1, it has 4 O at 2.10 to 2.33 Å, where Pb had 4 O at 2.23 to 2.46 Å."]}, "run_times": {"this_property": ["Our DFT code, r²SCAN single point, 2 runs (8 atoms): 5 s (72 k-points) and 8 s (240 k-points) on 4 vCPUs (AMD EPYC 9R45).", "Our DFT code, r²SCAN single point with band energies, 4 runs (8 atoms): from 6 s (72 k-points, bands at 15 k-points) to 11 s (72 k-points, bands at 91 k-points) on 4 vCPUs, summing to 37 s.", "Our DFT code, r²SCAN single point with band energies (8 atoms, 72 k-points, bands at 49 k-points): 4 s on 16 vCPUs (AMD EPYC).", "Our DFT code, HSE06 single point with band energies (8 atoms, 64 k-points, bands at 5 k-points): 53 s on 16 vCPUs (AMD EPYC).", "Our DFT code, r²SCAN DFPT Γ-point phonons, permittivity and Born charges with their ground state (8 atoms, 96 k-points, further k-points of its own for the field's response): 1.8 min on 4 vCPUs (Intel Xeon Platinum 8375C).", "Our DFT code, r²SCAN DFPT Γ-point phonons with their ground state (8 atoms, 384 k-points): 72 s on 4 vCPUs (AMD EPYC 9R45).", "pydefect, finite-size charge corrections, 27 runs: 2 to 4 s each on 4 vCPUs, summing to 92 s.", "Its runs, timed or not, include those on the perfect crystal, and the semilocal search for the defect's structures."]}}